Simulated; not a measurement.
{"formula": "BaTiO3", "space_group": "Amm2", "property": "Bader charges", "method": {"name": "r²SCAN, with Bader's analysis of the density", "program": "our DFT code", "known_error": "In our tests on over 100 crystals, our DFT code's and VASP's mean charges of an element differed by 0.01 e in the median, and by about 0.3 e at most, in perchlorates, where our DFT code's match a calculation with all the electrons."}, "notes": ["A Bader charge is not an oxidation state: in a salt it's usually smaller, and in an alloy it also counts how the atoms share the space.", "Our own script averages the atoms' charges, and gives any maximum of the density on a bond between two like atoms of a non-metal or metalloid to those atoms.", "The remaining notes are on the crystal's structure and ground state.", "The gap in r²SCAN is typically 20 to 30% too narrow, by our tests."], "structure": {"cell": {"a": 3.963, "b": 5.716, "c": 5.749}, "sites": [["Ba", "2a", 0, 0, 0], ["Ti", "2b", 0.5, 0, 0.4844], ["O", "2a", 0, 0, 0.5181], ["O", "4e", 0.5, 0.243, 0.2713]], "relaxed_in": "r²SCAN", "starting_structure": "a measured one from the Crystallography Open Database"}, "values": {"mean_charges_e": {"Ba": 1.58, "Ti": 2.29, "O": -1.29}, "mean_basin_volumes_Å3": {"Ba": 20.6, "Ti": 7.1, "O": 12.5}}, "ground_state": {"method": "r²SCAN", "program": "our DFT code", "energy_above_hull_meV_per_atom": 0, "magnetic_order": "none"}, "run_times": {"this_property": ["Our DFT code, r²SCAN single point with Bader charges (5 atoms, 600 k-points): 7 s on 4 vCPUs (AMD EPYC)."]}}